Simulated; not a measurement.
{"material": "amorphous SiO₂/largely crystalline HfO₂ with an oxide layer of 50% Ag and 50% Ba", "family": "dipole layers between amorphous silica and largely crystalline hafnia", "design": {"dopant": "Ag", "codopant": "Ba", "share": 50}, "added_cations_1e14_per_cm2": {"Ag": 3.63, "Ba": 3.63}, "method": "Learned potentials made this structure. NEP89 quenched the two films, and PET-MAD relaxed them, and then, with every mass set to 25 u, melted the middle of the stack at 5000 K, held it at 3200 K for 4.5 ps, cooled it to 1400 K in 9 ps and then to 100 K, and relaxed it. r²SCAN at 500 eV (PAW, Γ point, dipole correction) then relaxed it for up to 12 steps, towards 0.12 eV/Å. Atoms tagged 0 stayed where the potentials put them, and those tagged 2 moved as one body. The undoped stacks' and crystalline oxides' values were calculated beforehand in the DFT code, with the same PAW files. A threshold shift is the vacuum step of a blank, which is the same stack with a layer of HfO₂, less this stack's.", "check_against_measurements": "This method missed its check: for six elements, differences between mean shifts were 0.32 V off, where 0.25 was allowed and predicting no change gives 0.44. That supports a large change's direction, and not its size. The other quantities are unchecked. No measured shift was compared for Ag. No measured shift was compared for Ba.", "limits": "There is no silicon channel, gate metal or fixed charge, and the layer was put at the interface by hand. The potentials have no explicit long-range electrostatics. PET-MAD's energies favour large dipoles more than r²SCAN's do, so it probably exaggerates differences between layers. The slab's free faces can set its gap. The melt's height is fixed by an assumed volume for each oxide, which the added thickness mostly repeats.", "note": "This is one small glass. Its step scatters from glass to glass by 0.6 to 1.2 V, depending on the layer, so only the mean of many is a prediction. A state's shares are as the DFT code divides it among the atoms, and another division would give other shares.", "zero_of_the_shifts": "The blank only adds HfO₂ to HfO₂, which should shift nothing, yet its vacuum step lies 0.26 ± 0.05 V from that of the stack with no layer, for an unknown cause. So the zero of these shifts is unsure by about that much, and those from the blank were mostly more negative than the measured ones.", "threshold_shift_of_all_cells_V": {"mean": -1.157, "standard_error": 0.089, "cells": 121, "mean_from_the_stack_with_no_layer": -0.899}, "r2SCAN": {"vacuum_step_hafnia_less_silica_eV": -1.396, "slab_gap_eV": 2.808, "highest_filled_state_shares": {"O": 0.43, "Si": 0.02, "Hf": 0.01, "Ba": 0.0, "Ag": 0.53}, "lowest_empty_state_shares": {"O": 0.41, "Si": 0.02, "Hf": 0.08, "Ba": 0.03, "Ag": 0.46}, "threshold_shift_V": 0.119, "largest_force_left_eV_per_angstrom": 0.09, "dopants": {"Ag": {"effective_coordination_number": 2.32, "oxygen_bond_angstrom": 2.174, "share_of_its_oxygens_on_Si": 0.62, "share_of_its_oxygens_on_Hf": 0.5}, "Ba": {"effective_coordination_number": 6.26, "oxygen_bond_angstrom": 2.722, "share_of_its_oxygens_on_Si": 0.67, "share_of_its_oxygens_on_Hf": 0.44}}, "Si_O_Si_bridges": 41, "oxygens_on_one_Si": 14, "O_O_bonds": 0}, "structure_from_the_learned_potentials": {"cell_angstrom": [10.5, 10.5, 29.0], "elements": "O O O O O O Si O Si Si Si O O O O O Si Si Si O O O O O O Si Si Si O O O Si O O O O Si O O O O Si O O O O Si Si O O Si Si O O Si O O O O O Si Si Si Si O O O Si O O O Si O O Hf O O Hf Hf Hf O O O Hf O O O O Hf O O O Hf O O Hf O O O O Hf O Hf O O Hf O O O O O O Hf Hf Hf O Hf Hf O O O Hf Hf O Hf O O O Hf O Hf O O O O O O O O Hf Hf O O Hf Ba O Ag O Ba O Ag Ag Ba O O Ag O Ba", "tags": "01000110010010111010110110011101111010000110111101110000110000011010101022221112112112212212212122211122122221112211111112221112121121212122221111111111111111", "positions_angstrom": [[2.609, 7.785, 8.285], [7.163, 5.728, 12.217], [5.663, 5.964, 8.502], [4.306, 8.141, 6.337], [8.296, 1.01, 6.174], [8.633, 7.888, 12.231], [6.788, 1.025, 12.4], [8.242, 5.737, 7.497], [5.286, 4.387, 8.436], [0.733, 5.746, 11.088], [10.488, 8.053, 6.451], [6.395, 3.799, 7.427], [3.014, 3.513, 14.07], [2.153, 3.563, 5.717], [5.577, 3.463, 9.734], [3.372, 10.079, 10.622], [1.604, 2.874, 14.672], [8.825, 5.439, 6.011], [1.238, 8.085, 9.159], [3.838, 4.085, 7.774], [2.264, 0.154, 8.196], [0.466, 3.902, 15.05], [0.274, 1.742, 6.007], [6.319, 1.311, 10.861], [7.881, 1.939, 13.055], [6.728, 1.001, 6.504], [0.624, 3.317, 6.251], [5.561, 0.989, 15.015], [7.638, 6.952, 9.836], [0.78, 9.521, 9.827], [6.477, 1.127, 8.132], [3.656, 10.445, 9.11], [1.233, 5.563, 12.585], [4.218, 1.491, 9.231], [8.004, 5.011, 14.596], [6.797, 8.0, 7.521], [0.231, 3.308, 9.36], [1.538, 8.068, 5.933], [9.853, 0.628, 8.201], [2.889, 5.972, 6.262], [6.051, 10.086, 6.08], [6.69, 5.541, 13.822], [1.042, 1.848, 9.758], [4.785, 4.361, 5.357], [5.98, 6.908, 14.375], [1.159, 4.36, 10.296], [4.363, 3.879, 14.942], [0.822, 0.42, 8.987], [9.567, 6.902, 5.713], [9.275, 3.244, 9.891], [8.422, 9.194, 13.177], [8.201, 6.632, 11.322], [9.976, 4.324, 5.681], [4.895, 9.647, 8.402], [7.15, 6.618, 8.314], [6.222, 2.207, 5.52], [4.793, 2.38, 15.564], [1.328, 7.06, 10.382], [7.487, 4.775, 5.248], [0.604, 3.731, 7.806], [3.409, 4.463, 6.24], [5.507, 8.925, 7.083], [6.265, 3.812, 5.806], [5.8, 1.831, 9.436], [5.498, 4.381, 13.884], [0.049, 7.833, 8.103], [6.888, 1.0, 16.014], [2.859, 7.511, 6.702], [9.598, 5.835, 11.06], [9.984, 9.557, 6.102], [5.457, 1.2, 13.379], [9.77, 0.587, 6.594], [8.81, 3.451, 21.738], [1.817, 8.702, 21.745], [7.06, 10.115, 22.223], [3.56, 1.056, 23.752], [0.038, 4.588, 20.168], [1.772, 3.561, 19.586], [10.267, 0.548, 18.124], [5.312, 2.203, 23.326], [3.96, 5.028, 15.992], [7.042, 9.877, 20.052], [3.566, 8.747, 23.703], [0.576, 0.299, 14.584], [3.55, 4.781, 20.029], [1.814, 5.98, 21.935], [7.063, 6.306, 23.747], [7.296, 7.24, 19.742], [7.062, 4.865, 22.222], [1.813, 3.452, 21.741], [10.495, 9.939, 20.098], [5.315, 3.449, 21.739], [3.562, 10.115, 22.227], [7.06, 4.325, 20.097], [8.812, 8.7, 21.741], [6.403, 8.309, 15.702], [0.064, 6.306, 23.75], [5.311, 0.728, 21.938], [7.063, 1.057, 23.748], [7.981, 8.821, 14.707], [6.857, 5.757, 18.418], [1.876, 4.554, 17.902], [8.811, 2.203, 23.323], [3.564, 3.498, 23.697], [2.524, 7.334, 18.059], [1.814, 7.451, 23.327], [1.813, 0.73, 21.937], [0.062, 1.058, 23.75], [3.564, 6.304, 23.748], [5.75, 1.588, 18.794], [5.035, 6.826, 18.701], [5.352, 4.371, 18.081], [0.062, 10.117, 22.226], [3.563, 4.865, 22.222], [8.89, 8.476, 19.685], [7.271, 6.956, 16.877], [5.082, 3.204, 19.677], [3.571, 5.568, 17.909], [8.759, 9.605, 18.025], [1.429, 9.905, 17.982], [5.008, 9.979, 15.278], [5.313, 7.452, 23.323], [1.812, 2.203, 23.325], [0.062, 8.748, 23.701], [5.456, 8.549, 19.589], [3.611, 9.405, 19.924], [10.496, 7.434, 19.288], [8.812, 0.727, 21.935], [1.652, 8.593, 19.472], [5.311, 8.7, 21.739], [7.097, 0.414, 18.022], [3.311, 2.26, 19.491], [5.313, 5.977, 21.933], [9.987, 0.647, 16.164], [7.06, 8.748, 23.698], [0.358, 2.282, 18.977], [7.062, 3.499, 23.7], [5.833, 9.297, 17.708], [0.06, 3.499, 23.697], [0.062, 4.867, 22.223], [8.813, 7.452, 23.326], [8.813, 5.979, 21.936], [1.866, 9.238, 14.44], [8.972, 3.469, 19.55], [3.563, 0.683, 17.506], [1.042, 1.93, 13.38], [2.818, 9.485, 12.513], [8.564, 4.646, 18.019], [3.1, 2.42, 11.537], [1.932, 1.635, 15.67], [7.942, 2.933, 15.442], [1.489, 7.318, 13.604], [9.493, 3.589, 12.567], [7.198, 9.96, 12.449], [8.504, 1.687, 18.691], [2.364, 8.228, 16.194], [9.795, 10.013, 13.289], [10.032, 5.804, 16.346]]}, "structure_after_r2SCAN": {"cell_angstrom": [10.5, 10.5, 29.0], "elements": "O O O O O O Si O Si Si Si O O O O O Si Si Si O O O O O O Si Si Si O O O Si O O O O Si O O O O Si O O O O Si Si O O Si Si O O Si O O O O O Si Si Si Si O O O Si O O O Si O O Hf O O Hf Hf Hf O O O Hf O O O O Hf O O O Hf O O Hf O O O O Hf O Hf O O Hf O O O O O O Hf Hf Hf O Hf Hf O O O Hf Hf O Hf O O O Hf O Hf O O O O O O O O Hf Hf O O Hf Ba O Ag O Ba O Ag Ag Ba O O Ag O Ba", "tags": "01000110010010111010110110011101111010000110111101110000110000011010101022221112112112212212212122211122122221112211111112221112121121212122221111111111111111", "positions_angstrom": [[2.609, 7.785, 8.285], [7.089, 5.407, 12.012], [5.663, 5.964, 8.502], [4.306, 8.141, 6.337], [8.296, 1.01, 6.174], [8.519, 7.57, 12.295], [6.748, 0.806, 12.28], [8.242, 5.737, 7.497], [5.286, 4.387, 8.436], [0.695, 5.65, 11.042], [10.488, 8.053, 6.451], [6.395, 3.799, 7.427], [2.894, 3.251, 13.881], [2.153, 3.563, 5.717], [5.564, 3.449, 9.729], [3.358, 10.159, 10.594], [1.478, 2.627, 14.474], [8.825, 5.439, 6.011], [1.234, 8.05, 9.164], [3.838, 4.085, 7.774], [2.24, 0.108, 8.158], [0.344, 3.666, 14.818], [0.274, 1.742, 6.007], [6.272, 1.226, 10.783], [7.827, 1.678, 13.014], [6.728, 1.001, 6.504], [0.624, 3.317, 6.251], [5.429, 0.663, 14.829], [7.638, 6.926, 9.822], [0.791, 9.486, 9.838], [6.477, 1.127, 8.132], [3.642, 10.455, 9.063], [1.198, 5.469, 12.534], [4.191, 1.506, 9.117], [7.864, 4.712, 14.414], [6.797, 8.0, 7.521], [0.212, 3.244, 9.326], [1.538, 8.068, 5.933], [9.853, 0.628, 8.201], [2.889, 5.972, 6.262], [6.051, 10.086, 6.08], [6.572, 5.212, 13.601], [1.043, 1.805, 9.723], [4.785, 4.361, 5.357], [5.839, 6.583, 14.103], [1.144, 4.272, 10.269], [4.265, 3.558, 14.722], [0.815, 0.374, 8.978], [9.567, 6.902, 5.713], [9.241, 3.149, 9.8], [8.3, 8.958, 13.084], [8.146, 6.41, 11.262], [9.976, 4.324, 5.681], [4.895, 9.647, 8.402], [7.15, 6.618, 8.314], [6.222, 2.207, 5.52], [4.658, 2.062, 15.349], [1.29, 6.978, 10.347], [7.487, 4.775, 5.248], [0.604, 3.731, 7.806], [3.409, 4.463, 6.24], [5.507, 8.925, 7.083], [6.265, 3.812, 5.806], [5.767, 1.824, 9.397], [5.384, 4.042, 13.635], [0.049, 7.833, 8.103], [6.719, 0.651, 15.857], [2.859, 7.511, 6.702], [9.566, 5.68, 10.974], [9.984, 9.557, 6.102], [5.383, 0.899, 13.204], [9.77, 0.587, 6.594], [8.57, 2.884, 21.454], [1.577, 8.135, 21.461], [6.82, 9.549, 21.94], [3.32, 0.489, 23.469], [-0.198, 4.087, 19.88], [1.537, 3.062, 19.291], [10.051, 0.043, 17.893], [5.072, 1.636, 23.042], [3.884, 4.726, 15.755], [6.816, 9.339, 19.777], [3.325, 8.18, 23.42], [0.509, 0.05, 14.39], [3.318, 4.276, 19.753], [1.573, 5.413, 21.652], [6.823, 5.74, 23.464], [7.064, 6.708, 19.466], [6.822, 4.298, 21.938], [1.572, 2.885, 21.457], [10.25, 9.388, 19.83], [5.075, 2.882, 21.456], [3.321, 9.548, 21.943], [6.829, 3.824, 19.813], [8.572, 8.133, 21.458], [6.209, 7.92, 15.498], [-0.177, 5.739, 23.466], [5.07, 0.161, 21.654], [6.822, 0.49, 23.464], [7.754, 8.638, 14.587], [6.64, 5.252, 18.109], [1.668, 4.056, 17.604], [8.571, 1.636, 23.04], [3.323, 2.931, 23.414], [2.28, 6.808, 17.838], [1.574, 6.884, 23.044], [1.572, 0.163, 21.653], [-0.179, 0.491, 23.467], [3.324, 5.738, 23.465], [5.509, 1.057, 18.586], [4.82, 6.333, 18.401], [5.136, 3.857, 17.807], [-0.178, 9.55, 21.942], [3.322, 4.298, 21.938], [8.642, 7.958, 19.39], [7.084, 6.536, 16.641], [4.852, 2.697, 19.395], [3.358, 5.08, 17.665], [8.53, 9.115, 17.74], [1.221, 9.408, 17.739], [4.843, 9.658, 15.039], [5.073, 6.885, 23.04], [1.572, 1.636, 23.042], [-0.179, 8.181, 23.418], [5.222, 8.03, 19.314], [3.375, 8.873, 19.66], [10.237, 6.928, 18.922], [8.572, 0.16, 21.652], [1.411, 8.079, 19.202], [5.07, 8.133, 21.455], [6.879, -0.068, 17.801], [3.075, 1.772, 19.193], [5.073, 5.41, 21.65], [9.88, 0.272, 15.957], [6.82, 8.182, 23.414], [0.123, 1.788, 18.716], [6.822, 2.933, 23.416], [5.588, 8.822, 17.447], [-0.181, 2.932, 23.413], [-0.178, 4.3, 21.939], [8.573, 6.885, 23.043], [8.573, 5.412, 21.652], [1.896, 9.101, 14.379], [8.738, 2.964, 19.273], [3.342, 0.206, 17.219], [0.952, 1.684, 13.176], [3.032, 9.44, 12.527], [8.325, 4.106, 17.709], [3.08, 2.397, 11.409], [1.791, 1.417, 15.503], [7.786, 2.642, 15.354], [1.467, 7.268, 13.434], [9.398, 3.389, 12.456], [7.175, 9.742, 12.219], [8.285, 1.159, 18.507], [2.322, 7.786, 15.99], [9.712, 9.704, 13.17], [9.946, 5.472, 16.266]]}, "run_times": ["melt and quench of 2 cells with the learned potential PET-MAD, 64 runs (158 atoms): 1,926 to 5,491 s each on 4 vCPUs (AMD EPYC, Intel Xeon).", "r²SCAN relaxation, 122 runs (158 atoms): 113 to 1,238 s each on 16 vCPUs (AMD EPYC, Intel Xeon).", "HSE06 single point, 3 runs (158 atoms): 436 to 869 s each on 16 vCPUs (AMD EPYC, Intel Xeon)."]}